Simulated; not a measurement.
{"formula": "NbV6Mo2", "space_group": "C2/m", "property": "electric field gradients and quadrupole couplings", "method": {"name": "r²SCAN", "program": "dft", "known_error": "In our tests on 74 crystals, none a known magnet or with a U, 83 quadrupole couplings lay typically 10% from the measured ones, but small ones can be far off, and in four salts with nearly degenerate d orbitals Fe's Mössbauer splittings were mostly 1.6 to 3 times too large."}, "notes": ["The gradients are for atoms at rest. Vzz is the tensor's principal value of largest size. A coupling is the size of eQVzz/h, for the isotope's tabulated quadrupole moment Q (Stone, IAEA, INDC(NDS)-0833, 2021). A site's number counts its element's sites in the structure's order.", "The gradients are those of the magnetic state, whose order, uneven filling of the orbitals or slight distortion can give a site a gradient or an asymmetry that the structure's symmetry forbids. Where it makes a site's atoms differ, the largest is given. An NQR line leaves out the hyperfine field of that order, which would split it."], "caution": "Some of these results are doubtful; see the notes after them.", "structure": {"cell": {"a": 9.637, "b": 3.065, "c": 9.173, "beta": 107.76}, "sites": [["Nb", "2a", 0, 0, 0], ["V", "4i", 0.0092, 0, 0.3408], ["V", "4i", 0.3322, 0, 0.12], ["V", "4i", 0.3367, 0, 0.4427], ["Mo", "4i", 0.3246, 0, 0.7688]], "relaxed_in": "r²SCAN", "starting_structure": "a calculated one from the Alexandria database"}, "values": {"sites": {"Nb": {"Vzz_1e21_V_per_m2": -5.04, "asymmetry": 0.04, "Vzz_axis": "at 89° to its shortest bond (to V)", "isotope": "93Nb", "quadrupole_coupling_size_MHz": 39.0, "highest_NQR_line_MHz": 6.5}, "V1": {"Vzz_1e21_V_per_m2": -0.66, "asymmetry": 0.1, "isotope": "51V", "quadrupole_coupling_size_MHz": 0.83, "highest_NQR_line_MHz": 0.178}, "V2": {"Vzz_1e21_V_per_m2": 0.4, "asymmetry": 0.59, "isotope": "51V", "quadrupole_coupling_size_MHz": 0.502, "highest_NQR_line_MHz": 0.104}, "V3": {"Vzz_1e21_V_per_m2": -0.13, "asymmetry": 0.89, "isotope": "51V", "quadrupole_coupling_size_MHz": 0.158, "highest_NQR_line_MHz": 0.031}, "Mo": {"Vzz_1e21_V_per_m2": -2.29, "asymmetry": 0.67, "isotope": "95Mo", "quadrupole_coupling_size_MHz": 1.22, "highest_NQR_line_MHz": 0.34}}}, "ground_state": {"method": "r²SCAN", "program": "dft", "energy_above_hull_meV_per_atom": 43, "magnetic_order": "ferromagnetic", "kind_of_order_is_decided_in_this_method": false}, "notes_on_the_results": {"notes": ["By Löwdin's projections, Nb's d orbitals hold 4.50 electrons, and dxy + dx²−y² − (dxz + dyz)/2 − dz² is +0.06, with z along the axis of Vzz. These counts move charge from anions to cations, so they compare only between sites with like neighbours, and to about 0.03 electron. A positive imbalance makes Vzz more positive, but uneven p orbitals, which aren't counted, often outweigh it.", "At V1, V2, V3 and Mo, a coarser mesh of k-points may change the gradient by up to a quarter, or by 0.04 × 10²¹ V/m² where it is small.", "Where the asymmetry is near 1, Vzz's sign and axis say little.", "The remaining notes are on the crystal's structure and ground state.", "The magnetic order is undecided, since the lowest states are too close to rank with confidence. DFT often gives a metal weak moments that the real one lacks, so this one's may not be real."]}, "run_times": {"this_property": ["r²SCAN single point with electric field gradients, 2 runs (9 atoms, spin-polarised): 1.9 min (1,715 k-points) and 3.1 min (3,240 k-points) on 16 vCPUs (AMD EPYC).", "r²SCAN single point (9 atoms, 800 k-points, spin-polarised): 83 s on 16 vCPUs (AMD EPYC).", "Together these used 1.7 vCPU-hours."]}}